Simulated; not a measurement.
{"material": "amorphous Hf₀.₆Zr₀.₄O₂ on 4H-SiC", "family": "amorphous insulators on GaN and silicon carbide", "design": {"channel": "4H-SiC", "host": "Hf", "guest": "Zr", "share": 0.4, "nitrogen": 0}, "what": "one cell of amorphous Hf₀.₆Zr₀.₄O₂", "formula": "Hf20Zr13O66", "method": "Quenched from the melt with the learned potential PET-MAD, which also gave the vibrations, and relaxed with its cell in r²SCAN (our DFT code). The gap with vibrations is from one snapshot, so its difference from the gap at rest is noisy. A gap is at Γ. It passes over one filled level for every 20 anions, and up to as many empty ones that are spread over fewer than ten atoms. The optical permittivity is from r²SCAN in VASP.", "check_against_measurements": {"summary": "Barriers for holes were compared with 18 photoemission values from three groups, mostly of simple oxides on GaN. A change of insulator within one group's values was 0.63 eV off, against 1.03 eV for predicting no change, but among the metal oxides alone it was hardly better than predicting no change. Barriers for electrons failed the same check (1.6 eV off, no better than no change), and oxynitrides, the interface's own dipole and the other properties are unchecked.", "properties": {"barrier for holes": {"bar": "missed, with an error in a change of 0.63 eV, where 0.5 was allowed and predicting no change gives 1.03", "least_change_taken_as_resolved": "0.65 eV"}}, "failed": {"barrier for electrons": "an error in a change of 1.63 eV, against a bar of 0.50 and 1.60 for predicting no change"}}, "known_limit": "Against 12 measured cases on GaN and SiC, ten of this method's conduction edges were within about 0.8 eV, as often high as low. MgO's was about 3 eV too low, and that of an oxide of Al and Ti 1.5 eV too high. So a change in the barrier for electrons between insulators was no better than predicting none.", "caveats": ["By our own rule, a cell is partly crystallised if its cations' strongest Bragg peak is over half a perfect crystal's. Glassy ones have 0.15 to 0.4 of it, and some lie between.", "The hybrid's gaps of these glasses can miss those of real films by about 2 eV either way. Silica's is 9.9 eV against a measured 8.9 (Afanas'ev and Stesmans, 2000), and MgO's barriers on GaN are 2.3 eV for holes and 0.1 for electrons, against a measured 1.2 and 2.8 (Supardan and colleagues, 2019)."], "quench_ps": 14.1, "partly_crystallised": false, "density_g_cm3": 7.366, "optical_permittivity_zz": 4.207, "gap_ev": {"r2scan": 4.188, "hse06": 5.279, "dielectric_dependent_pbe0": 5.927, "dielectric_dependent_pbe0_with_vibrations": 5.631}, "cations": {"Hf": {"anions_around": 6.35, "median_bond_angstrom": 2.102}, "Zr": {"anions_around": 6.231, "median_bond_angstrom": 2.117}}, "largest_force_left_ev_angstrom": 0.032, "structure_from_learned_potential": {"lattice_angstrom": [[10.954, 0.0, 0.0], [0.0, 10.954, 0.0], [0.0, 0.0, 10.954]], "sites_fractional": [["Hf", 0.2337, 0.8888, 0.1411], ["Hf", 0.9257, 0.5782, 0.3875], ["Hf", 0.5723, 0.3754, 0.0779], ["Zr", 0.761, 0.5731, 0.9645], ["Zr", 0.1266, 0.1784, 0.1458], ["O", 0.84, 0.0369, 0.095], ["O", 0.6841, 0.2344, 0.1468], ["Hf", 0.8506, 0.8823, 0.2115], ["O", 0.2518, 0.0735, 0.5049], ["O", 0.1043, 0.1842, 0.6884], ["O", 0.0334, 0.7344, 0.7946], ["O", 0.0685, 0.5364, 0.2722], ["O", 0.2134, 0.7191, 0.2154], ["Hf", 0.5424, 0.8857, 0.21], ["O", 0.9521, 0.241, 0.2007], ["O", 0.4162, 0.8086, 0.0894], ["O", 0.5162, 0.7292, 0.3166], ["O", 0.3613, 0.6752, 0.864], ["Zr", 0.3659, 0.8012, 0.7186], ["O", 0.5379, 0.4725, 0.9159], ["O", 0.2543, 0.4376, 0.8498], ["O", 0.5965, 0.9604, 0.5217], ["Hf", 0.4721, 0.6502, 0.0053], ["O", 0.145, 0.8073, 0.447], ["Zr", 0.3036, 0.7257, 0.3822], ["O", 0.3064, 0.5484, 0.3655], ["Zr", 0.5914, 0.0877, 0.6778], ["Hf", 0.0744, 0.7708, 0.6153], ["O", 0.2033, 0.8963, 0.6752], ["O", 0.7031, 0.8777, 0.3385], ["O", 0.9103, 0.6597, 0.0119], ["O", 0.9669, 0.6299, 0.564], ["O", 0.6915, 0.3552, 0.4145], ["O", 0.5266, 0.3737, 0.2584], ["O", 0.7658, 0.3892, 0.9921], ["Zr", 0.2472, 0.4837, 0.2067], ["Zr", 0.0852, 0.0222, 0.4345], ["O", 0.3495, 0.9514, 0.8452], ["O", 0.7113, 0.4023, 0.6666], ["O", 0.9133, 0.7147, 0.2581], ["Hf", 0.7073, 0.7714, 0.7593], ["O", 0.3963, 0.5195, 0.1054], ["O", 0.0456, 0.0119, 0.8436], ["O", 0.257, 0.0586, 0.0588], ["Hf", 0.0062, 0.858, 0.9229], ["Hf", 0.174, 0.6117, 0.8607], ["Zr", 0.9294, 0.1109, 0.7324], ["O", 0.0382, 0.2433, 0.983], ["Hf", 0.0485, 0.667, 0.1348], ["O", 0.5484, 0.5522, 0.4796], ["O", 0.1657, 0.7695, 0.9839], ["Hf", 0.4077, 0.0903, 0.953], ["O", 0.531, 0.1997, 0.5038], ["O", 0.9226, 0.4146, 0.4957], ["O", 0.7738, 0.0975, 0.6279], ["O", 0.2274, 0.3027, 0.2108], ["O", 0.0416, 0.4895, 0.7891], ["Zr", 0.6039, 0.748, 0.4878], ["Zr", 0.8859, 0.4664, 0.6741], ["O", 0.7632, 0.8128, 0.5875], ["O", 0.8273, 0.4613, 0.2755], ["O", 0.8268, 0.863, 0.8788], ["O", 0.4186, 0.0265, 0.6465], ["O", 0.6366, 0.5603, 0.1218], ["O", 0.2286, 0.6731, 0.6754], ["Hf", 0.7915, 0.9729, 0.4859], ["Zr", 0.1087, 0.3159, 0.826], ["Hf", 0.8753, 0.2869, 0.3679], ["O", 0.0239, 0.8682, 0.1159], ["O", 0.6269, 0.9472, 0.7967], ["O", 0.748, 0.6386, 0.4182], ["O", 0.9255, 0.2976, 0.7536], ["O", 0.7946, 0.6038, 0.7804], ["O", 0.8023, 0.1277, 0.8869], ["O", 0.4005, 0.8194, 0.5172], ["O", 0.4398, 0.267, 0.0203], ["O", 0.6295, 0.7046, 0.9214], ["O", 0.0042, 0.1794, 0.4408], ["Hf", 0.6017, 0.2106, 0.3237], ["Hf", 0.5723, 0.3912, 0.5608], ["Hf", 0.2464, 0.0657, 0.7082], ["Zr", 0.6498, 0.5217, 0.3121], ["O", 0.9737, 0.9596, 0.5914], ["O", 0.346, 0.9026, 0.2975], ["O", 0.5453, 0.017, 0.0483], ["O", 0.5213, 0.1812, 0.8181], ["O", 0.1461, 0.5383, 0.0414], ["O", 0.5126, 0.0521, 0.2991], ["Hf", 0.4178, 0.0038, 0.4579], ["Hf", 0.7095, 0.9804, 0.9677], ["O", 0.5464, 0.7352, 0.6741], ["Hf", 0.8461, 0.2265, 0.0437], ["O", 0.7622, 0.1362, 0.3755], ["Zr", 0.4169, 0.3534, 0.8371], ["O", 0.4278, 0.3746, 0.6635], ["O", 0.28, 0.2002, 0.8416], ["O", 0.9254, 0.9503, 0.3601], ["O", 0.6958, 0.848, 0.1079], ["O", 0.1398, 0.0265, 0.2539]]}, "structure_after_r2scan": {"lattice_angstrom": [[10.963, 0.181, 0.087], [0.181, 10.749, 0.103], [0.087, 0.103, 11.123]], "sites_fractional": [["Hf", 0.2326, 0.8861, 0.1428], ["Hf", 0.9273, 0.5766, 0.3898], ["Hf", 0.567, 0.3758, 0.0786], ["Zr", 0.766, 0.5783, 0.9708], ["Zr", 0.1246, 0.179, 0.1474], ["O", 0.8422, 0.0321, 0.087], ["O", 0.6824, 0.2321, 0.1488], ["Hf", 0.8503, 0.8852, 0.2158], ["O", 0.2498, 0.0755, 0.5011], ["O", 0.0992, 0.1856, 0.6878], ["O", 0.0373, 0.7395, 0.7973], ["O", 0.0729, 0.5322, 0.2775], ["O", 0.2169, 0.7129, 0.2179], ["Hf", 0.5418, 0.888, 0.207], ["O", 0.948, 0.2373, 0.2008], ["O", 0.4154, 0.8102, 0.0901], ["O", 0.5281, 0.7248, 0.3104], ["O", 0.3602, 0.6755, 0.8654], ["Zr", 0.366, 0.7968, 0.716], ["O", 0.5372, 0.4735, 0.916], ["O", 0.2521, 0.4341, 0.8548], ["O", 0.5964, 0.9612, 0.5208], ["Hf", 0.472, 0.6516, 0.003], ["O", 0.1516, 0.8013, 0.4507], ["Zr", 0.3103, 0.7202, 0.3816], ["O", 0.3125, 0.5403, 0.3653], ["Zr", 0.586, 0.0882, 0.6711], ["Hf", 0.0765, 0.7681, 0.6188], ["O", 0.2038, 0.8965, 0.6706], ["O", 0.7051, 0.8805, 0.341], ["O", 0.9157, 0.6638, 0.0136], ["O", 0.9699, 0.6295, 0.5633], ["O", 0.6895, 0.3602, 0.4109], ["O", 0.526, 0.3793, 0.259], ["O", 0.7664, 0.3917, 0.9948], ["Zr", 0.2526, 0.4798, 0.2102], ["Zr", 0.0864, 0.0162, 0.4352], ["O", 0.3478, 0.9488, 0.8399], ["O", 0.713, 0.4152, 0.6588], ["O", 0.9105, 0.7123, 0.2566], ["Hf", 0.7057, 0.7723, 0.7583], ["O", 0.3985, 0.5167, 0.1032], ["O", 0.038, 0.0118, 0.8437], ["O", 0.2536, 0.057, 0.0557], ["Hf", 0.0011, 0.8571, 0.9288], ["Hf", 0.1747, 0.6108, 0.8648], ["Zr", 0.9233, 0.1142, 0.7343], ["O", 0.0358, 0.243, 0.985], ["Hf", 0.051, 0.664, 0.1382], ["O", 0.544, 0.5611, 0.4765], ["O", 0.1641, 0.7654, 0.9873], ["Hf", 0.4022, 0.0871, 0.9473], ["O", 0.5317, 0.207, 0.5059], ["O", 0.9198, 0.4123, 0.4948], ["O", 0.7717, 0.0975, 0.6277], ["O", 0.2283, 0.2969, 0.2128], ["O", 0.0433, 0.4921, 0.7877], ["Zr", 0.608, 0.7505, 0.4884], ["Zr", 0.8874, 0.4713, 0.6732], ["O", 0.7643, 0.8095, 0.5881], ["O", 0.8293, 0.4655, 0.274], ["O", 0.8252, 0.8617, 0.8751], ["O", 0.4163, 0.0236, 0.6411], ["O", 0.6341, 0.5633, 0.1189], ["O", 0.232, 0.6683, 0.6794], ["Hf", 0.7942, 0.9721, 0.487], ["Zr", 0.107, 0.3146, 0.8279], ["Hf", 0.8721, 0.2886, 0.3667], ["O", 0.026, 0.8685, 0.1199], ["O", 0.6256, 0.9495, 0.7966], ["O", 0.7488, 0.6361, 0.4213], ["O", 0.9213, 0.3019, 0.7591], ["O", 0.7989, 0.6043, 0.7878], ["O", 0.7967, 0.1318, 0.8876], ["O", 0.405, 0.8157, 0.5127], ["O", 0.4419, 0.2645, 0.0155], ["O", 0.6289, 0.7097, 0.9225], ["O", 0.9999, 0.1752, 0.4408], ["Hf", 0.6003, 0.2137, 0.3268], ["Hf", 0.5737, 0.3991, 0.5595], ["Hf", 0.245, 0.0666, 0.7047], ["Zr", 0.6481, 0.531, 0.3082], ["O", 0.9748, 0.953, 0.5905], ["O", 0.3486, 0.9, 0.2963], ["O", 0.5413, 0.0153, 0.0447], ["O", 0.5139, 0.1801, 0.8109], ["O", 0.1477, 0.5313, 0.0469], ["O", 0.5112, 0.0553, 0.3], ["Hf", 0.415, 0.0021, 0.4555], ["Hf", 0.7079, 0.9801, 0.9652], ["O", 0.549, 0.7342, 0.6746], ["Hf", 0.8457, 0.2253, 0.0444], ["O", 0.7619, 0.1365, 0.3764], ["Zr", 0.4197, 0.3573, 0.8369], ["O", 0.4321, 0.3905, 0.6666], ["O", 0.2771, 0.1992, 0.837], ["O", 0.9286, 0.9453, 0.362], ["O", 0.6986, 0.8486, 0.1111], ["O", 0.1408, 0.024, 0.2552]]}, "run_times": ["r²SCAN and HSE06 on the channel's crystal in our DFT code (8 atoms): 8 s on 16 vCPUs (Intel Xeon).", "melt, quench and vibrations of the glass with PET-MAD, 6 runs (99 atoms): 1,323 to 3,395 s each on 4 vCPUs (AMD EPYC, Intel Xeon).", "r²SCAN relaxation of the glass in our DFT code, 6 runs (99 atoms): 97 to 280 s each on 16 vCPUs (AMD EPYC, Intel Xeon).", "levels of the glass in our DFT code, once with HSE06 and twice with dielectric-dependent PBE0, 6 runs (99 atoms): 339 to 911 s each on 16 vCPUs (AMD EPYC, Intel Xeon).", "melt and quench of the insulator on the channel with PET-MAD, 10 runs (270 atoms): 706 to 2,338 s each on 16 vCPUs (AMD EPYC, Intel Xeon).", "r²SCAN relaxation of the stack in our DFT code, 10 runs (366 atoms): 215 to 580 s each on 16 vCPUs (AMD EPYC, Intel Xeon)."]}